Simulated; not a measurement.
{"material": "amorphous Hf₈₈Si₁₂ oxynitride with 50% N", "nominal_atomic_percent": {"Hf": 33.85, "N": 30.77, "O": 30.77, "Si": 4.62}, "how_its_cells_were_made": "The learned potential PET-MAD-S 1.6 cooled 6 melts of about 102 atoms (starting temperature 4300 to 4500 K) at 95 to 99 K/ps, with its pressure corrected to DFT's, to 45% of their starting temperature, and then to 300 K in a few ps. VASP, in r²SCAN+rVV10 without spin, then relaxed each glass's atoms and volume at 0 K. Springs kept the hot anions from pairing. So fast a quench leaves more disorder than a real glass has, and the composition may really crystallise or unmix.", "cell": "Number 4 of 6. One cell's values scatter about the glass's.", "atoms_in_the_cell": {"Hf": 35, "N": 32, "O": 32, "Si": 5}, "structure": {"method": "A learned potential's quench, last relaxed in r²SCAN+rVV10 by our DFT code.", "cubic_cell_side_angstrom": 10.891, "positions_angstrom": {"Hf": [[2.51, 7.36, 0.14], [9.65, 10.44, 8.56], [2.82, 10.08, 1.55], [0.89, 2.14, 5.09], [3.32, 2.55, 7.42], [5.95, 0.99, 5.18], [1.73, 10.61, 9.36], [5.14, 6.61, 2.02], [7.58, 7.87, 8.64], [6.16, 5.4, 7.22], [1.5, 1.99, 1.8], [0.16, 10.15, 3.14], [1.5, 4.59, 9.65], [8.1, 8.52, 2.54], [9.62, 3.63, 7.55], [6.39, 9.81, 0.06], [8.5, 6.74, 5.02], [4.96, 10.48, 7.96], [10.44, 6.18, 1.45], [7.72, 4.84, 10.23], [0.54, 5.71, 6.12], [0.05, 8.89, 6.07], [8.36, 1.25, 2.56], [7.13, 2.13, 8.54], [9.85, 2.42, 0.07], [3.0, 10.45, 4.96], [10.7, 7.16, 8.86], [4.61, 4.8, 10.08], [5.48, 8.41, 5.52], [3.15, 7.71, 7.81], [5.67, 3.46, 2.46], [7.74, 3.55, 5.07], [4.1, 1.55, 10.48], [4.29, 5.4, 5.05], [2.24, 7.52, 3.44]], "N": [[10.5, 1.56, 2.33], [0.75, 6.32, 10.62], [2.09, 0.35, 3.06], [2.27, 0.71, 0.28], [8.74, 6.2, 2.98], [6.26, 5.99, 9.15], [2.85, 8.86, 9.66], [6.64, 5.03, 1.23], [7.9, 1.16, 4.76], [3.3, 0.77, 8.58], [3.75, 9.41, 6.64], [4.61, 4.96, 3.13], [3.24, 3.35, 9.37], [8.69, 0.96, 7.48], [7.17, 10.33, 2.17], [10.51, 7.11, 5.13], [4.87, 10.25, 4.07], [1.59, 9.02, 4.59], [4.62, 6.82, 6.61], [9.41, 8.53, 7.66], [7.87, 3.38, 2.99], [9.32, 4.58, 0.87], [1.21, 8.6, 1.89], [4.75, 10.74, 1.08], [3.88, 5.93, 0.64], [0.13, 5.08, 8.19], [10.68, 0.28, 5.22], [2.28, 5.65, 4.86], [8.85, 3.21, 9.38], [8.32, 9.6, 10.08], [1.2, 7.46, 7.27], [7.43, 3.64, 7.2]], "O": [[0.28, 4.12, 4.51], [5.79, 3.0, 4.81], [9.32, 7.78, 0.92], [1.28, 2.94, 6.91], [2.83, 1.45, 5.6], [10.64, 0.85, 9.86], [3.63, 8.14, 1.84], [6.18, 3.4, 9.8], [6.3, 10.12, 6.43], [0.88, 3.28, 0.24], [8.09, 1.71, 0.68], [0.0, 9.05, 10.06], [9.67, 10.13, 1.53], [3.02, 6.04, 9.13], [5.86, 1.44, 2.98], [9.47, 9.09, 3.95], [9.27, 5.07, 6.07], [9.73, 2.58, 5.74], [2.19, 3.17, 3.34], [6.48, 8.03, 1.11], [5.89, 0.65, 9.65], [4.29, 7.36, 4.05], [5.4, 1.54, 7.16], [6.98, 8.0, 4.14], [7.18, 7.29, 6.74], [4.41, 3.0, 0.94], [0.62, 10.29, 7.69], [8.83, 6.47, 9.43], [4.43, 4.2, 6.82], [6.79, 5.37, 5.13], [5.86, 8.95, 9.1], [1.25, 5.7, 2.5]], "Si": [[1.58, 4.64, 3.7], [8.14, 4.82, 2.13], [9.64, 9.22, 0.2], [9.21, 0.98, 5.83], [5.58, 10.78, 2.57]]}}, "density": {"method": "The volume that VASP's r²SCAN+rVV10 gave after the learned potential's quench.", "known_error": "It was 4% from the measured density (root mean square) in 45 oxide glasses and dense films.", "g_per_cm3": 9.45}, "thermal_conductivity": {"method": "Calculated by the harmonic theory of Allen and Feldman, in r²SCAN+rVV10 without spin, by our plane-wave PAW DFT code. That relaxed the cell's atoms again at its volume, to 0.003 eV/Å, and found its force constants by perturbation theory, at 500 eV and Γ. They were interpolated to 4×4×4 wavevectors, with the long-ranged forces of the Born charges. A mode's diffusivity sums its couplings to the others by the heat flux, and we gave that sum's delta function a Gaussian's standard deviation of 1.2 meV, which is four spacings of the lower half of the modes. The modes have Bose–Einstein statistics, and the structure is frozen at every temperature. Anharmonicity, the long free paths of sound waves, any electrons' heat and a film's interfaces are left out.", "known_error": "It usually reads low, and it failed its check on films. For about 55 bulk oxide glasses at room temperature, it gave a median 0.8 of the measured value, and 0.65 to 1.1 for eight in ten. About a quarter of those were measured as diffusivities, which we multiplied by our own heat capacities. For 19 oxide and nitride films the median was 0.8 too, but that range was 0.5 to 1.6, and it predicted the changes between one laboratory's films no better than assuming none. In–Zn and In–Ga–Zn oxides read 0.45 to 0.75, and no oxide of Hf or Zr could be checked. Other temperatures are nearly unchecked, and the cold values can be much lower still, as Si₃N₄'s was at 100 K.", "at_300_k_w_per_m_k": 0.767, "along_x_y_and_z_at_300_k_w_per_m_k": [0.727, 0.765, 0.81], "by_temperature_w_per_m_k": {"100 K": 0.381, "150 K": 0.516, "200 K": 0.625, "250 K": 0.707, "300 K": 0.767, "400 K": 0.845, "500 K": 0.889, "600 K": 0.916}}, "dielectric_response": {"method": "Perturbation theory in r²SCAN+rVV10 by our DFT code, on a shifted 2×2×2 mesh, with the ions' part from the harmonic modes at Γ. One soft mode can dominate that part in a cell.", "known_error": "These weren't themselves checked against measurements. In 356 oxide cells both constants were a median 2% above those of a method in VASP, whose static constant erred by about 25% against measured oxides. That one was 1.6 to 1.8 times too high for five of nine films with much La or Zr, and only 0.4 to 0.6 of the four highest measured constants, those of Nb₂O₅, SrTa₂O₆, LaLuO₃ and a bismuth borate.", "electronic_dielectric_constant": 5.77, "static_dielectric_constant": 23.6, "mean_born_charges_e": {"Hf": 4.87, "N": -3.23, "O": -2.61, "Si": 3.31}}, "run_times": ["r²SCAN+rVV10 relaxation, perturbation theory with a field and Allen–Feldman sums in our DFT code (104 atoms): 965 s on 16 vCPUs (AMD EPYC)."]}